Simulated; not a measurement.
{"formula": "ZnGa2O4", "space_group": "Imma", "property": "vacancy", "of": {"defect": "O vacancy", "site": ["O", "8h", 0, 0.005, 0.2354], "charge": 0}, "method": {"name": "r²SCAN supercell, relaxed in a fixed cell", "program": "dft", "known_error": "In 25 pure metals the vacancy's energy was 0.3 eV from the measured one on average and up to 1.1 eV off, and O's in twelve oxides 0.8 eV and up to 1.9; no alloy or metallic compound was checked, and of magnetic compounds only two oxides, whose O vacancies were 0.3 and 0.9 eV too high."}, "notes": ["It is in a supercell of 84 atoms that repeats every 10.2 Å.", "In the compound the chemical potential of O is at most its element's, and wherever it is lower, the vacancy costs less by as much.", "Only the neutral defect was calculated, though in a crystal with a gap a charged one may cost less.", "An element's sites are numbered in the order in which the structure lists them.", "The remaining notes are on the crystal's structure and ground state.", "The gap of an oxide of Zn, Cd, In or tetravalent Sn in r²SCAN is often half the real one."], "values": {"formation_energy_with_its_atom_put_in_its_element_eV": 4.77, "the_same_with_no_atom_moved_eV": 5.05, "element_as": "O₂ molecules", "change_of_net_moment_muB": 0.0}, "structure": {"cell": {"a": 5.811, "b": 5.934, "c": 8.328}, "sites": [["Zn", "4c", 0.25, 0.25, 0.25], ["Ga", "4a", 0, 0, 0], ["Ga", "4e", 0, 0.25, 0.6347], ["O", "8h", 0, 0.005, 0.2354], ["O", "8i", 0.2352, 0.25, 0.9979]], "relaxed_in": "r²SCAN", "starting_structure": "a guess, made by putting other elements into another crystal's structure, and relaxing or resizing it with learned potentials"}, "ground_state": {"method": "r²SCAN", "program": "dft", "energy_above_hull_meV_per_atom": 57, "magnetic_order": "none"}, "notes_on_the_results": {"notes": ["Of the sites that DFT relaxed, the cheapest is O1.", "Relaxing moves the nearest atoms: 2 Ga by between 0.26 Å inwards and 0.08 Å outwards; 2 Zn by 0.08 Å inwards on average.", "The crystal's gap in r²SCAN is 2.08 eV, and the vacancy leaves 2.0 electrons in it, about 0.9 eV above the valence band.", "A learned potential (PET-OMat) gave DFT its first guesses, and found no other low minimum by pushing the atoms around this vacancy. Also relaxed: O2, 0.33 eV higher (its largest move is Zn's 0.60 Å, its shortest new contact is Ga–Zn at 2.74 Å and its highest filled level lies about 0.5 eV above the valence band).", "The remaining notes are on the crystal's structure and ground state.", "The crystal lies 57 meV per atom above another structure of this formula, one from the Materials Project in space group Fd-3m."]}, "run_times": {"this_property": ["The learned potential PET-OMat, relaxations of a supercell with a vacancy (83 atoms, 2 defect positions): 75 s on 16 vCPUs (AMD EPYC).", "r²SCAN relaxation in a fixed cell, 4 runs (8 k-points): from 31 s (83 atoms, 5 steps) to 43 s (83 atoms, 8 steps) on 16 vCPUs (AMD EPYC), summing to 2.4 min.", "r²SCAN single point, 9 runs (83 atoms): from 23 s (8 k-points) to 58 s (3×3×3 k-mesh) on 16 vCPUs (AMD EPYC), summing to 6.2 min.", "r²SCAN single point, 2 runs (14 atoms): 7 s (48 k-points) and 15 s (162 k-points) on 4 vCPUs (AMD EPYC).", "Together these used 2.7 vCPU-hours.", "Its runs, timed or not, include those on the perfect crystal, but not any shared ones behind its element's energy."]}}